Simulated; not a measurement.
{"material": "amorphous B₀.₆Hf₀.₄O₁.₇ on monolayer MoTe₂", "family": "amorphous insulators on monolayer channels", "design": {"channel": "MoTe2", "host": "B", "guest": "Hf", "share": 0.4, "nitrogen": 0}, "what": "one periodic stack of amorphous B₀.₆Hf₀.₄O₁.₇ and monolayer MoTe₂, with two interfaces", "formula": "Hf24Mo12B36H8O106Te24", "method": "A stack is periodic, with one perfect trigonal prismatic sheet of 12 formula units between the two faces of a film of the insulator. The film was melted and quenched alone by the learned potential PET-MAD, with every mass set to 25 u, and four hydrogens on each face, which extra anions balance (two H₂O in an oxide). Restraints kept it within 21 Å, the anions apart, and each hydrogen on an anion near its face. That potential, with D3's dispersion, laid the sheet on the film and set the stack's height. Then r²SCAN+rVV10 relaxed its atoms for up to about eight steps at Γ, and r²SCAN at one other k-point lined up the sheet and the film's middle by the potentials at their atoms. The insulator's edges are medians over 6 cells of the glass alone, which PET-MAD quenched and r²SCAN relaxed. They are from PBE0 with 1/ε∞ of exact exchange, in one snapshot of PET-MAD's zero-point and 300 K vibrations. The sheet is cut from the 2H crystal, as r²SCAN+rVV10 relaxes that. Its edges are the free sheet's in HSE06, each moved as spin–orbit coupling moves r²SCAN's. The code is our DFT code, but for the crystal, the spin–orbit shifts and the glass's ε∞, which are VASP's.", "check_against_measurements": {"summary": "This method failed its check, against 20 barriers for holes by photoemission on MoS₂ and WS₂ of one or more layers. A change of insulator was 1.31 eV off (root mean square), where 0.5 was allowed and predicting no change gives 1.28. The values were 1.0 eV off, and the worst, one each of TiO₂ and ZnO, 2.5 eV. Three changes of channel on silica were 0.95 eV off, against 0.57. Six conduction edges by internal photoemission were from 0.4 eV too low to 1.4 eV too high. These figures are from before hydrogen was tethered to the anions in the melt. The channel's gap, which the barrier for electrons subtracts, is unchecked, as are the density, the permittivity and the bonds.", "properties": {}}, "caveats": ["The barriers rest on the dipoles of the film's faces, which the potential and the assumed amount of hydrogen set, and the standard errors leave that out. The potential feels no long-range field, and nothing keeps a film unpolarised. So a stack's barriers are for the film's middle, between faces whose own can differ by 2 eV. An insulator that is grown on a sheet may meet it quite differently, and its screening of the sheet's gap isn't included.", "A stack has a gap if r²SCAN gives it over 0.3 eV at its one k-point. The others are averaged in, and the mean is unsound if they are the majority.", "By our own rule, a cell is partly crystallised if its cations' strongest Bragg peak is over half a perfect crystal's. Glassy ones have 0.15 to 0.4 of it, and some lie between.", "The hybrid's gaps of these glasses can miss those of real films by about 2 eV either way. Silica's is 9.9 eV against a measured 8.9 (Afanas'ev and Stesmans, 2000).", "The quick quench leaves defects in some films, such as molecules of water, or silicon with under four anions."], "this_stack": {"electron_barrier_ev": 1.826, "hole_barrier_ev": 4.687, "r2scan_gap_at_one_k_point_ev": 1.53}, "mean_of_all_stacks": {"electron_barrier_ev": 2.137, "hole_barrier_ev": 4.378, "percent_with_a_gap": 100.0}, "partly_crystallised": false, "strongest_bragg_peak_of_the_cations": 0.2, "closest_pair_across_without_hydrogen": {"atoms": "Te–O", "angstrom": 3.21}, "hydrogens_on_no_anion": 0, "oxygens_with_two_or_more_hydrogens": 1, "quench_ps": 14.7, "structure_from_learned_potential": {"lattice_angstrom": [[12.271, 0.0, 0.0], [-6.135, 10.627, 0.0], [0.0, 0.0, 26.372]], "sites_fractional": [["Mo", 0.1714, 0.667, 0.0695], ["Te", 0.8377, 0.3341, 0.0011], ["Te", 0.8389, 0.3338, 0.1372], ["Mo", 0.3391, 0.0005, 0.069], ["Te", 0.005, 0.6663, 0.0012], ["Te", 0.0056, 0.6685, 0.1376], ["Mo", 0.1721, 0.1674, 0.0688], ["Te", 0.8361, 0.8322, 0.0015], ["Te", 0.8401, 0.8352, 0.1369], ["Mo", 0.337, 0.4988, 0.0708], ["Te", 0.0049, 0.1667, 0.0008], ["Te", 0.0058, 0.1682, 0.1367], ["Mo", 0.5047, 0.8326, 0.0705], ["Te", 0.1729, 0.5006, 0.0013], ["Te", 0.1701, 0.5001, 0.1378], ["Mo", 0.5043, 0.3337, 0.0696], ["Te", 0.1725, 0.0006, 0.0007], ["Te", 0.1723, 0.0005, 0.1364], ["Mo", 0.6705, 0.6673, 0.0709], ["Te", 0.3389, 0.3346, 0.0011], ["Te", 0.3374, 0.332, 0.1381], ["Mo", 0.8385, 0.0007, 0.0692], ["Te", 0.5032, 0.6646, 0.0035], ["Te", 0.5031, 0.6654, 0.1394], ["Mo", 0.6716, 0.1669, 0.0693], ["Te", 0.3394, 0.8332, 0.0014], ["Te", 0.3377, 0.8335, 0.1379], ["Mo", 0.839, 0.5014, 0.0699], ["Te", 0.5054, 0.1677, 0.0009], ["Te", 0.5048, 0.1667, 0.1372], ["Mo", 0.0053, 0.8337, 0.0687], ["Te", 0.6718, 0.5028, 0.0027], ["Te", 0.6711, 0.5001, 0.1381], ["Mo", 0.0052, 0.3343, 0.0688], ["Te", 0.6705, 0.9988, 0.0016], ["Te", 0.6725, 0.0006, 0.1377], ["O", 0.2225, 0.3243, 0.8542], ["O", 0.8534, 0.6498, 0.3407], ["Hf", 0.0727, 0.5339, 0.5533], ["O", 0.5656, 0.0697, 0.4695], ["O", 0.9623, 0.5551, 0.5035], ["O", 0.4586, 0.8548, 0.7491], ["O", 0.1768, 0.0966, 0.6921], ["B", 0.5298, 0.5541, 0.3298], ["B", 0.7462, 0.2139, 0.691], ["O", 0.2253, 0.6773, 0.7145], ["O", 0.3198, 0.5085, 0.5214], ["O", 0.6977, 0.5635, 0.511], ["B", 0.2707, 0.5369, 0.4794], ["O", 0.6855, 0.1589, 0.6485], ["O", 0.7833, 0.5542, 0.8172], ["O", 0.0363, 0.3589, 0.5574], ["O", 0.6229, 0.6885, 0.552], ["O", 0.6501, 0.7847, 0.7783], ["B", 0.5616, 0.6948, 0.5081], ["Hf", 0.3066, 0.097, 0.6468], ["Hf", 0.5611, 0.7954, 0.7126], ["O", 0.7169, 0.1483, 0.7369], ["Hf", 0.7103, 0.8192, 0.306], ["O", 0.4628, 0.1136, 0.5925], ["O", 0.0309, 0.4948, 0.7261], ["O", 0.8822, 0.8309, 0.4648], ["O", 0.939, 0.1411, 0.4387], ["Hf", 0.5284, 0.3659, 0.7069], ["O", 0.2647, 0.9567, 0.7567], ["O", 0.1406, 0.2476, 0.5335], ["O", 0.5597, 0.6471, 0.4629], ["B", 0.1413, 0.9034, 0.775], ["O", 0.9248, 0.1364, 0.5561], ["B", 0.1871, 0.6469, 0.3232], ["O", 0.1684, 0.6042, 0.3744], ["B", 0.974, 0.9248, 0.2505], ["O", 0.0247, 0.6197, 0.8642], ["B", 0.4353, 0.9894, 0.5991], ["B", 0.5671, 0.8339, 0.4095], ["O", 0.0933, 0.77, 0.6522], ["O", 0.6048, 0.7837, 0.8938], ["O", 0.4881, 0.9362, 0.5696], ["B", 0.998, 0.6409, 0.6481], ["B", 0.4205, 0.509, 0.7355], ["O", 0.9515, 0.8515, 0.6496], ["O", 0.2272, 0.6622, 0.8299], ["O", 0.4472, 0.6157, 0.7113], ["O", 0.2133, 0.4984, 0.759], ["Hf", 0.0187, 0.7467, 0.3084], ["O", 0.6122, 0.6346, 0.2948], ["O", 0.9303, 0.2863, 0.7606], ["O", 0.0418, 0.0535, 0.2432], ["O", 0.4053, 0.6069, 0.8793], ["Hf", 0.8464, 0.909, 0.7777], ["B", 0.1671, 0.1588, 0.5152], ["O", 0.1568, 0.9649, 0.6114], ["O", 0.3902, 0.399, 0.7118], ["B", 0.1021, 0.8402, 0.4117], ["O", 0.9718, 0.05, 0.7215], ["B", 0.8414, 0.5743, 0.3809], ["O", 0.4414, 0.5172, 0.7882], ["Hf", 0.4297, 0.1264, 0.7844], ["O", 0.6664, 0.5537, 0.6058], ["B", 0.5325, 0.6567, 0.8801], ["O", 0.836, 0.7656, 0.7393], ["O", 0.3549, 0.2654, 0.6226], ["O", 0.0949, 0.6446, 0.2939], ["O", 0.4773, 0.34, 0.4635], ["B", 0.8174, 0.1766, 0.7671], ["O", 0.0868, 0.8439, 0.5197], ["O", 0.18, 0.5721, 0.4873], ["O", 0.4452, 0.8064, 0.4231], ["B", 0.9042, 0.2311, 0.4395], ["Hf", 0.6973, 0.367, 0.8357], ["O", 0.4506, 0.7836, 0.6464], ["B", 0.71, 0.6307, 0.557], ["B", 0.6899, 0.1543, 0.4796], ["O", 0.5652, 0.7721, 0.3662], ["Hf", 0.3667, 0.6396, 0.37], ["O", 0.0758, 0.9591, 0.7908], ["O", 0.6366, 0.9097, 0.2734], ["O", 0.8484, 0.8663, 0.2564], ["B", 0.0342, 0.2484, 0.5495], ["B", 0.1074, 0.1238, 0.7211], ["Hf", 0.9517, 0.7217, 0.8354], ["Hf", 0.163, 0.1587, 0.8247], ["O", 0.0942, 0.776, 0.7833], ["Hf", 0.0311, 0.5341, 0.4298], ["O", 0.7625, 0.9551, 0.7111], ["O", 0.7342, 0.9764, 0.5865], ["O", 0.6504, 0.5499, 0.7216], ["Hf", 0.8477, 0.9545, 0.4311], ["O", 0.5951, 0.0001, 0.8784], ["Hf", 0.5961, 0.5121, 0.4418], ["B", 0.108, 0.5868, 0.8507], ["Hf", 0.2587, 0.7318, 0.6361], ["O", 0.7454, 0.4185, 0.5742], ["O", 0.5822, 0.1615, 0.8338], ["B", 0.9114, 0.1345, 0.8387], ["Hf", 0.5837, 0.8164, 0.594], ["O", 0.0813, 0.4601, 0.8555], ["O", 0.8437, 0.3369, 0.6906], ["O", 0.8128, 0.0931, 0.8032], ["Hf", 0.666, 0.6293, 0.794], ["B", 0.9588, 0.354, 0.8567], ["O", 0.1282, 0.8562, 0.3612], ["O", 0.2799, 0.4433, 0.2388], ["O", 0.4123, 0.9634, 0.8269], ["O", 0.5924, 0.5931, 0.866], ["B", 0.8533, 0.0676, 0.5953], ["O", 0.2563, 0.586, 0.5924], ["O", 0.7192, 0.1977, 0.5285], ["O", 0.4322, 0.1665, 0.7085], ["O", 0.7828, 0.578, 0.4259], ["O", 0.6665, 0.9076, 0.4396], ["O", 0.7759, 0.1894, 0.4424], ["B", 0.3032, 0.5124, 0.5726], ["O", 0.9863, 0.3568, 0.4366], ["Hf", 0.8881, 0.6835, 0.4933], ["B", 0.6834, 0.4512, 0.6077], ["O", 0.0362, 0.8575, 0.2517], ["O", 0.8788, 0.5991, 0.6601], ["O", 0.3097, 0.5323, 0.4328], ["B", 0.9376, 0.3745, 0.7257], ["Hf", 0.7879, 0.6993, 0.6666], ["O", 0.1517, 0.2136, 0.758], ["O", 0.2873, 0.1921, 0.5025], ["Hf", 0.4581, 0.8994, 0.49], ["O", 0.6138, 0.3842, 0.8939], ["O", 0.8222, 0.7842, 0.8337], ["O", 0.4063, 0.5292, 0.3298], ["O", 0.3062, 0.6895, 0.3082], ["Hf", 0.2988, 0.8083, 0.7786], ["O", 0.3341, 0.4445, 0.6046], ["O", 0.8533, 0.3588, 0.8494], ["O", 0.0781, 0.0349, 0.5096], ["O", 0.1307, 0.948, 0.439], ["O", 0.9576, 0.242, 0.8655], ["O", 0.9058, 0.0926, 0.6436], ["B", 0.3729, 0.3607, 0.5911], ["Hf", 0.2844, 0.4933, 0.828], ["O", 0.2939, 0.8882, 0.4971], ["O", 0.5664, 0.5073, 0.369], ["B", 0.0975, 0.9443, 0.4883], ["B", 0.0637, 0.8668, 0.6365], ["B", 0.8745, 0.0293, 0.6878], ["O", 0.4379, 0.377, 0.5467], ["O", 0.8391, 0.7183, 0.5634], ["O", 0.963, 0.0587, 0.8398], ["O", 0.8949, 0.5009, 0.3814], ["O", 0.6596, 0.762, 0.6509], ["O", 0.0183, 0.8293, 0.8958], ["Hf", 0.654, 0.2343, 0.5883], ["B", 0.1907, 0.8257, 0.5267], ["B", 0.4, 0.3036, 0.5038], ["O", 0.5718, 0.3235, 0.7769], ["O", 0.6168, 0.3573, 0.6433], ["B", 0.1587, 0.5518, 0.7334], ["O", 0.3201, 0.154, 0.8263], ["O", 0.0419, 0.7229, 0.4335], ["O", 0.5064, 0.7677, 0.5204], ["O", 0.1852, 0.7423, 0.5625], ["O", 0.8339, 0.9102, 0.3616], ["O", 0.052, 0.574, 0.6285], ["B", 0.5314, 0.0365, 0.8483], ["O", 0.3475, 0.9284, 0.6363], ["H", 0.6735, 0.9725, 0.2475], ["H", 0.1305, 0.0828, 0.2422], ["H", 0.1983, 0.3879, 0.2529], ["H", 0.3325, 0.4852, 0.2684], ["H", 0.9795, 0.8792, 0.9024], ["H", 0.5938, 0.452, 0.8926], ["H", 0.6923, 0.8087, 0.8891], ["H", 0.5689, 0.9113, 0.8822]]}, "structure_after_r2scan": {"lattice_angstrom": [[12.271, 0.0, 0.0], [-6.135, 10.627, 0.0], [0.0, 0.0, 26.372]], "sites_fractional": [["Mo", 0.2329, 0.6935, 0.0679], ["Te", 0.8985, 0.3605, 0.9992], ["Te", 0.8989, 0.3596, 0.1359], ["Mo", 0.3989, 0.0256, 0.0674], ["Te", 0.0663, 0.6935, 0.9999], ["Te", 0.0662, 0.6937, 0.1364], ["Mo", 0.2335, 0.1931, 0.0677], ["Te", 0.8967, 0.8594, 0.0016], ["Te", 0.8998, 0.8605, 0.1361], ["Mo", 0.3958, 0.5234, 0.0693], ["Te", 0.0659, 0.1929, 0.9997], ["Te", 0.0671, 0.196, 0.1354], ["Mo", 0.5655, 0.8593, 0.0686], ["Te", 0.2326, 0.5267, 0.9996], ["Te", 0.23, 0.5269, 0.1367], ["Mo", 0.566, 0.3602, 0.0676], ["Te", 0.2324, 0.0264, 0.9992], ["Te", 0.2334, 0.0267, 0.1361], ["Mo", 0.7317, 0.6915, 0.0696], ["Te", 0.399, 0.3603, 0.9996], ["Te", 0.399, 0.3579, 0.1368], ["Mo", 0.899, 0.0277, 0.0685], ["Te", 0.5638, 0.689, 0.0027], ["Te", 0.5637, 0.6915, 0.1375], ["Mo", 0.7323, 0.1928, 0.0675], ["Te", 0.4001, 0.8589, 0.9994], ["Te", 0.3988, 0.8599, 0.1364], ["Mo", 0.8993, 0.5268, 0.0681], ["Te", 0.5656, 0.193, 0.9993], ["Te", 0.5653, 0.1926, 0.1355], ["Mo", 0.0667, 0.8604, 0.068], ["Te", 0.7339, 0.5288, 0.0003], ["Te", 0.7323, 0.5248, 0.137], ["Mo", 0.0656, 0.3612, 0.0673], ["Te", 0.7321, 0.0252, 0.9999], ["Te", 0.7322, 0.0271, 0.1365], ["O", 0.2118, 0.3205, 0.8539], ["O", 0.8417, 0.6597, 0.346], ["Hf", 0.0626, 0.5309, 0.5541], ["O", 0.5463, 0.0539, 0.4676], ["O", 0.9442, 0.5457, 0.5068], ["O", 0.4457, 0.8484, 0.7496], ["O", 0.1665, 0.1043, 0.6885], ["B", 0.5157, 0.5466, 0.3325], ["B", 0.7423, 0.2031, 0.6856], ["O", 0.2143, 0.6752, 0.7141], ["O", 0.3008, 0.5004, 0.521], ["O", 0.6717, 0.547, 0.5142], ["B", 0.2554, 0.5339, 0.4788], ["O", 0.6785, 0.1462, 0.6435], ["O", 0.7707, 0.55, 0.8156], ["O", 0.0272, 0.3564, 0.5578], ["O", 0.5889, 0.6658, 0.5545], ["O", 0.6438, 0.7824, 0.7754], ["B", 0.5339, 0.6777, 0.5094], ["Hf", 0.2983, 0.0985, 0.6473], ["Hf", 0.5516, 0.7936, 0.7124], ["O", 0.7082, 0.1426, 0.7324], ["Hf", 0.7275, 0.802, 0.3152], ["O", 0.45, 0.1108, 0.5914], ["O", 0.024, 0.4865, 0.7221], ["O", 0.89, 0.8315, 0.4784], ["O", 0.9269, 0.1444, 0.4389], ["Hf", 0.5136, 0.3649, 0.7052], ["O", 0.2521, 0.9514, 0.7542], ["O", 0.1243, 0.2378, 0.5356], ["O", 0.5375, 0.6308, 0.4647], ["B", 0.1281, 0.9004, 0.7718], ["O", 0.9037, 0.1355, 0.5523], ["B", 0.1769, 0.6568, 0.3262], ["O", 0.1567, 0.6051, 0.3761], ["B", 0.9971, 0.9297, 0.2553], ["O", 0.0098, 0.6106, 0.8633], ["B", 0.4206, 0.9861, 0.5985], ["B", 0.5719, 0.8281, 0.4135], ["O", 0.0819, 0.7679, 0.652], ["O", 0.5908, 0.7885, 0.8881], ["O", 0.4689, 0.9298, 0.5682], ["B", 0.9868, 0.6384, 0.6478], ["B", 0.4069, 0.5083, 0.7366], ["O", 0.9418, 0.8504, 0.645], ["O", 0.2137, 0.6571, 0.8299], ["O", 0.4363, 0.6151, 0.7115], ["O", 0.2061, 0.4975, 0.759], ["Hf", 0.0065, 0.7575, 0.3065], ["O", 0.6081, 0.6229, 0.3], ["O", 0.9193, 0.2809, 0.7592], ["O", 0.0158, 0.047, 0.2457], ["O", 0.3946, 0.6035, 0.8799], ["Hf", 0.842, 0.9053, 0.7733], ["B", 0.1415, 0.1426, 0.5163], ["O", 0.1512, 0.9647, 0.611], ["O", 0.3751, 0.3972, 0.714], ["B", 0.0748, 0.8299, 0.4142], ["O", 0.963, 0.0598, 0.7194], ["B", 0.8273, 0.5798, 0.3842], ["O", 0.4299, 0.5192, 0.7891], ["Hf", 0.4165, 0.124, 0.7838], ["O", 0.6345, 0.53, 0.6084], ["B", 0.5224, 0.659, 0.8789], ["O", 0.83, 0.7669, 0.7327], ["O", 0.3664, 0.2784, 0.6279], ["O", 0.0826, 0.6513, 0.2976], ["O", 0.4532, 0.3188, 0.4645], ["B", 0.8057, 0.1712, 0.7649], ["O", 0.0589, 0.8295, 0.5234], ["O", 0.1664, 0.5711, 0.4872], ["O", 0.4493, 0.8069, 0.4242], ["B", 0.8867, 0.23, 0.4387], ["Hf", 0.6845, 0.3634, 0.8343], ["O", 0.4385, 0.7833, 0.6462], ["B", 0.6764, 0.6099, 0.5605], ["B", 0.6696, 0.1438, 0.4768], ["O", 0.5703, 0.766, 0.3704], ["Hf", 0.363, 0.6469, 0.3706], ["O", 0.0625, 0.9584, 0.7835], ["O", 0.6816, 0.9048, 0.2775], ["O", 0.8816, 0.834, 0.2736], ["B", 0.019, 0.2434, 0.5488], ["B", 0.0984, 0.1276, 0.7206], ["Hf", 0.9421, 0.7173, 0.8359], ["Hf", 0.1483, 0.1529, 0.8273], ["O", 0.0817, 0.7737, 0.7831], ["Hf", 0.0171, 0.5346, 0.4286], ["O", 0.7542, 0.9518, 0.7072], ["O", 0.7196, 0.9648, 0.5822], ["O", 0.6375, 0.5467, 0.7198], ["Hf", 0.8541, 0.9598, 0.4402], ["O", 0.5863, 0.0015, 0.8771], ["Hf", 0.5726, 0.4946, 0.4444], ["B", 0.094, 0.5791, 0.8501], ["Hf", 0.2474, 0.7312, 0.6362], ["O", 0.7328, 0.4132, 0.5745], ["O", 0.5705, 0.1592, 0.8311], ["B", 0.8955, 0.1276, 0.8368], ["Hf", 0.5664, 0.8081, 0.5935], ["O", 0.0682, 0.4529, 0.8542], ["O", 0.8464, 0.3219, 0.6829], ["O", 0.7964, 0.0885, 0.8017], ["Hf", 0.6545, 0.6254, 0.7937], ["B", 0.9445, 0.3469, 0.8552], ["O", 0.1082, 0.8441, 0.3644], ["O", 0.2463, 0.387, 0.2433], ["O", 0.4008, 0.9607, 0.8262], ["O", 0.5851, 0.5975, 0.8652], ["B", 0.8374, 0.0598, 0.5912], ["O", 0.2455, 0.5837, 0.5925], ["O", 0.6965, 0.1898, 0.5255], ["O", 0.4192, 0.1624, 0.708], ["O", 0.7639, 0.5783, 0.4297], ["O", 0.6702, 0.8976, 0.4453], ["O", 0.757, 0.183, 0.4401], ["B", 0.289, 0.5073, 0.5725], ["O", 0.9665, 0.3561, 0.4365], ["Hf", 0.865, 0.6603, 0.4999], ["B", 0.6704, 0.4396, 0.6105], ["O", 0.0869, 0.8954, 0.2546], ["O", 0.8665, 0.5942, 0.6584], ["O", 0.2976, 0.5334, 0.4325], ["B", 0.9328, 0.365, 0.7214], ["Hf", 0.7759, 0.6965, 0.6616], ["O", 0.1432, 0.2097, 0.76], ["O", 0.2608, 0.1692, 0.5047], ["Hf", 0.4318, 0.8877, 0.4899], ["O", 0.6018, 0.3793, 0.8923], ["O", 0.8143, 0.7797, 0.829], ["O", 0.3974, 0.5353, 0.3296], ["O", 0.2992, 0.7056, 0.3129], ["Hf", 0.2875, 0.8059, 0.7797], ["O", 0.3229, 0.4421, 0.6049], ["O", 0.8404, 0.3536, 0.847], ["O", 0.0409, 0.0255, 0.5088], ["O", 0.0925, 0.9334, 0.4405], ["O", 0.9433, 0.2349, 0.8638], ["O", 0.8946, 0.0844, 0.6384], ["B", 0.3637, 0.3591, 0.5925], ["Hf", 0.2723, 0.4907, 0.8296], ["O", 0.2687, 0.8807, 0.4946], ["O", 0.5378, 0.4891, 0.3727], ["B", 0.0317, 0.9121, 0.4883], ["B", 0.0547, 0.8658, 0.6346], ["B", 0.8658, 0.0279, 0.6843], ["O", 0.4103, 0.3605, 0.5455], ["O", 0.8047, 0.6995, 0.5702], ["O", 0.9472, 0.0518, 0.837], ["O", 0.8746, 0.5004, 0.3841], ["O", 0.6442, 0.7563, 0.6492], ["O", 0.0264, 0.8439, 0.8879], ["Hf", 0.6415, 0.228, 0.5874], ["B", 0.1681, 0.821, 0.5265], ["B", 0.3735, 0.2817, 0.5042], ["O", 0.5561, 0.3217, 0.7757], ["O", 0.6168, 0.3472, 0.6473], ["B", 0.1511, 0.5488, 0.7324], ["O", 0.3043, 0.1459, 0.8256], ["O", 0.0177, 0.7121, 0.4371], ["O", 0.4841, 0.7562, 0.5205], ["O", 0.1743, 0.7411, 0.5625], ["O", 0.8404, 0.9032, 0.3735], ["O", 0.0418, 0.5722, 0.6284], ["B", 0.5211, 0.035, 0.8471], ["O", 0.3379, 0.928, 0.6375], ["H", 0.6734, 0.9499, 0.2497], ["H", 0.1032, 0.107, 0.2396], ["H", 0.1636, 0.3649, 0.2554], ["H", 0.3023, 0.4379, 0.2703], ["H", 0.9882, 0.868, 0.9145], ["H", 0.5813, 0.4463, 0.8955], ["H", 0.6798, 0.8172, 0.8871], ["H", 0.5624, 0.9129, 0.8819]]}, "definitions": "The barrier for holes is the channel's valence edge less the insulator's, and that for electrons is the insulator's conduction edge less the channel's. By our own rule, the glass's valence edge passes over one filled level for every 20 anions, which in oxides usually puts it 0.2 to 0.7 eV under the highest, and with nitrogen can put it further. Its conduction edge passes over up to as many empty levels that are spread over fewer than ten atoms.", "run_times": ["r²SCAN and HSE06 on the channel in our DFT code, 2 runs (3 to 12 atoms): 17 to 235 s each on 16 vCPUs (AMD EPYC, Intel Xeon).", "melt, quench and vibrations of the glass with PET-MAD, 6 runs (116 atoms): 936 to 1,379 s each on 4 vCPUs (Intel Xeon).", "r²SCAN relaxation of the glass in our DFT code, 6 runs (116 atoms): 225 to 926 s each on 16 vCPUs (AMD EPYC).", "levels of the glass in our DFT code, once with HSE06 and twice with dielectric-dependent PBE0, 6 runs (116 atoms): 407 to 708 s each on 16 vCPUs (AMD EPYC, Intel Xeon).", "melt and quench of the film with PET-MAD, 16 runs (174 atoms): 967 to 1,529 s each on 4 vCPUs (Intel Xeon).", "relaxation of the sheet on the film with PET-MAD and D3, 16 runs (210 atoms): 500 to 803 s each on 4 vCPUs (AMD EPYC).", "r²SCAN+rVV10 relaxation of the stack in our DFT code, 16 runs (210 atoms): 131 to 244 s each on 16 vCPUs (AMD EPYC)."]}